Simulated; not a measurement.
{"formula": "AmTaN3", "space_group": "Pnma", "property": "magnetic ground state among collinear orders", "method": {"name": "r²SCAN", "program": "dft", "known_error": "On compounds of Ce, Yb and the actinides in our tests, it told rightly whether a magnet has a net moment or is an antiferromagnet in 29 of 41, and gave moments to 30 of 43 that have no magnetic order."}, "notes": ["The moments are spins alone, and a site's is that within a sphere whose radius is about 0.4 of its atom's shortest bond.", "A label such as N1 counts that element's sites, in the structure's order.", "The values with spin–orbit coupling rest on a further run, with no atom moved and the spins started along c. All the others leave it out.", "The polarisation is averaged over about 0.1 eV.", "Nearly all the compounds of Am from which the hull is built are copies of like elements' compounds, so a missing competing phase is likelier than usual.", "A partly filled 5f shell has several states in r²SCAN, and a calculation can end in one that is up to 0.1 eV per atom above the lowest, with another gap and another ranking of the magnetic orders. In our tests, r²SCAN's volumes for metals with moments on americium ran from 4 to 15% too large. In our tests against measurement, r²SCAN bound trivalent americium too weakly, by about 0.8 eV for each Am atom, and tetravalent by 0.4. So it can make americium divalent where it really isn't.", "The moments on americium are the spins alone, without the orbital moment. In trivalent americium, the usual kind, the orbital moment cancels the spin, so americium may really have no moment.", "The fillings of the 5f orbitals in these states weren't compared, so some of the difference between them may not be a coupling of the spins.", "r²SCAN can give a metal moments that are too large, or that the real one lacks, and can choose the wrong order."], "caution": "Some of these results are doubtful; see the notes after them.", "values": {"magnetic_order": "ferromagnetic", "kind_of_order_is_decided_in_this_method": true, "net_moment_μB_per_formula_unit": 5.0, "magnetisation_T": 0.93, "site_moments_μB": {"Am": 5.13, "Ta": 0.04, "N1": -0.2, "N2": -0.25}, "spin_polarisation_at_fermi_level_percent": 100, "whole_band_gap_of_the_insulating_spin_eV": 1.39, "with_spin_orbit": {"sizes_of_spin_moments_μB": {"Am": 4.88, "N": 0.2}, "net_spin_moment_μB_per_formula_unit": 4.84}, "without_it_on_the_same_k_points": {"sizes_of_spin_moments_μB": {"Am": 5.13, "N": 0.24}, "net_spin_moment_μB_per_formula_unit": 5.0}, "list_of_orders": [{"order": "parallel spins", "energy_meV_per_magnetic_atom": 0}, {"order": "spins opposed in 1/4 of the Am–Am pairs at 3.97 Å, 1/8 at 4.00 Å, 1/4 at 5.40 Å and half at 5.68 Å", "energy_meV_per_magnetic_atom": 48}, {"order": "spins opposed in half of the Am–Am pairs at 3.97 Å, 1/4 at 4.00 Å, half at 5.40 Å and none at 5.68 Å", "energy_meV_per_magnetic_atom": 69}, {"order": "spins opposed in half of the Am–Am pairs at 3.97 Å, 1/4 at 4.00 Å, half at 5.40 Å and all at 5.68 Å", "energy_meV_per_magnetic_atom": 79}, {"order": "spins opposed in all of the Am–Am pairs at 3.97 Å, half at 4.00 Å, all at 5.40 Å and none at 5.68 Å", "energy_meV_per_magnetic_atom": 90}]}, "structure": {"cell": {"a": 5.676, "b": 7.941, "c": 5.58}, "sites": [["Am", "4c", 0.0418, 0.25, 0.5016], ["Ta", "4a", 0, 0, 0], ["N", "4c", 0.4707, 0.25, 0.5842], ["N", "8d", 0.1836, 0.5392, 0.6825]], "relaxed_in": "r²SCAN", "starting_structure": "a guess, made by putting other elements into another crystal's structure, with its cell estimated from like compounds, by learned potentials and a fit to DFT's volumes"}, "ground_state": {"method": "r²SCAN", "program": "dft", "energy_above_hull_meV_per_atom": 88}, "notes_on_the_results": {"notes": ["By their coarse meshes of k-points, the list's energies can be several meV off.", "The pairs that N bridges at over 140° are Am–N–Am at 5.40 Å (155°).", "This is the lowest state found from 15 collinear starts. The list's distances and energies, per Am, are from rougher runs with fewer k-points, on the structure relaxed from parallel spins. With the two compared states relaxed and with the full k-points, the best other state of short period (spins opposed in half of the pairs at 3.97 Å, 1/4 at 4.00 Å, half at 5.40 Å and all at 5.68 Å) lies 70 meV per Am higher. An order that turns over less often, as with two layers up and two down, or unevenly, as with one spin in four, lies closer to parallel spins, at +43 meV per Am with the full k-points, but isn't counted as the best other state. At least one more order whose period is longer than the shortest in its direction lies closer too, and isn't counted either. The list leaves out further states, from +82 up.", "It is a half-metal, with its gap in the minority spin. DFT can miss strong correlation in the 5f bands of americium, so the real states at the Fermi level may be quite different."]}}